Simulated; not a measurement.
{"formula": "Hf4Ru3Ir", "space_group": "I4/mmm", "property": "Mössbauer parameters", "of": {"nucleus": "99Ru"}, "method": {"name": "r²SCAN", "program": "dft", "known_error": "In our tests its isomer shifts missed 11 measured ones by 0.06 mm/s on average, of a range of 1.9."}, "notes": ["The parameters are for atoms at rest. Velocities are for the γ ray of 89.4 keV. The coupling is eQVzz, for the excited level's tabulated quadrupole moment Q of +231 mb (Stone, IAEA, INDC(NDS)-0833, 2021). A site's number counts its element's sites in the structure's order.", "The hyperfine field rests on the calculated magnetic order, leaves out its orbital and dipolar parts, which can be as large, and isn't given as a value. In our tests on two oxides, with parallel spins, it was 0.9 and 2.9 times the measured one.", "The isomer shift is against Ru metal, from the density at the nucleus by a straight line that is fitted to the measured shifts of 11 sites. Four of those are complex ions, which we calculated in salts of our own choice. We haven't compared this nucleus's calculated couplings with measured ones.", "Spin–orbit coupling is left out, which can move the gradients at and beside Hf and Ir. In our tests it moved some heavy elements' by next to nothing, and Bi's in Bi₂Se₃ by over half.", "The gradients are those of the magnetic state, whose order, uneven filling of the orbitals or slight distortion can give a site a gradient or an asymmetry that the structure's symmetry forbids."], "caution": "The crystal's structure or ground state is in some doubt; see the notes after the results.", "values": {"sites": {"Ru1": {"isomer_shift_mm_per_s": -0.16, "quadrupole_coupling_mm_per_s": -0.23, "Vzz_1e21_V_per_m2": -2.94, "asymmetry": 0, "Vzz_axis": "along c", "contact_hyperfine_field_T": null}, "Ru2": {"isomer_shift_mm_per_s": -0.12, "quadrupole_coupling_mm_per_s": 0.09, "Vzz_1e21_V_per_m2": 1.21, "asymmetry": 0, "Vzz_axis": "along c", "contact_hyperfine_field_T": null}}, "mean_isomer_shift_mm_per_s": -0.13}, "structure": {"cell": {"a": 4.591, "c": 12.881}, "sites": [["Hf", "8g", 0, 0.5, 0.1256], ["Ru", "2a", 0, 0, 0], ["Ru", "4e", 0, 0, 0.2499], ["Ir", "2b", 0, 0, 0.5]], "relaxed_in": "r²SCAN", "starting_structure": "a guess, made by putting other elements into another crystal's structure, and relaxing or resizing it with learned potentials"}, "ground_state": {"method": "r²SCAN", "program": "dft", "energy_above_hull_meV_per_atom": 28, "magnetic_order": "ferromagnetic", "kind_of_order_is_decided_in_this_method": false}, "notes_on_the_results": {"notes": ["At Ru1 the calculation gives a contact hyperfine field of +6.2 T, counted as positive along the crystal's net spin moment.", "At Ru2 the calculation gives a contact hyperfine field of −1.1 T, counted as positive along the crystal's net spin moment.", "By Löwdin's projections, Ru1's d orbitals hold 7.45 electrons, and dxy + dx²−y² − (dxz + dyz)/2 − dz² is +0.02, with z along the axis of Vzz; Ru2's d orbitals hold 7.42 electrons, and dxy + dx²−y² − (dxz + dyz)/2 − dz² is +0.01, with z along the axis of Vzz. These counts move charge from anions to cations, so they compare only between sites with like neighbours, and to about 0.03 electron. A positive imbalance makes Vzz more positive, but uneven p orbitals, which aren't counted, often outweigh it.", "The remaining notes are on the crystal's structure and ground state.", "The magnetic order is undecided, since the lowest states are too close to rank with confidence. DFT often gives a metal weak moments that the real one lacks, so this one's may not be real."]}, "run_times": {"this_property": ["r²SCAN single point with electric field gradients, 2 runs (8 atoms, spin-polarised): 45 s (1,600 k-points) and 64 s (3,087 k-points) on 16 vCPUs (AMD EPYC).", "r²SCAN single point (8 atoms, 784 k-points, spin-polarised): 91 s on 4 vCPUs (AMD EPYC).", "Together these used 35 vCPU-minutes."]}}